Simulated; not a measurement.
{"formula": "Ag3ThI2Cl6", "space_group": "C2/m", "property": "magnetic ground state among collinear orders", "method": {"name": "r²SCAN+rVV10", "program": "dft", "known_error": "On oxides and halides that come out as metals without a U in our tests, it told rightly whether a magnet has a net moment or is an antiferromagnet in 25 of 44, and gave moments to 32 of 38 that have no magnetic order. Its competing phases and elements may have used any of our builds. Put on one zero, their energies agreed within 0.13 meV per atom in nine of ten, but about one magnetic run in fifty ended in another state."}, "notes": ["The moments are spins alone, and a site's is that within a sphere whose radius is about 0.4 of its atom's shortest bond.", "A label such as Ag1 counts that element's sites, in the structure's order.", "The values with spin–orbit coupling rest on a further run, with no atom moved and the spins started along c. All the others leave it out.", "This is the lowest state found from seven collinear starts.", "Without a U, r²SCAN+rVV10 can turn an insulating oxide or halide with moments into a metal.", "r²SCAN+rVV10 can give a metal moments that are too large, or that the real one lacks, and can choose the wrong order."], "caution": "Some of these results are doubtful; see the notes after them.", "structure": {"cell": {"a": 13.965, "b": 7.871, "c": 6.223, "beta": 91.52}, "sites": [["Ag", "2a", 0, 0, 0], ["Ag", "4f", 0.25, 0.25, 0.5], ["Th", "2d", 0, 0.5, 0.5], ["I", "4i", 0.1763, 0, 0.2267], ["Cl", "4i", 0.3449, 0, 0.7482], ["Cl", "8j", 0.0806, 0.2531, 0.7466]], "relaxed_in": "r²SCAN+rVV10", "starting_structure": "a calculated one from the Alexandria database"}, "values": {"magnetic_order": "ferromagnetic", "kind_of_order_is_decided_in_this_method": false, "net_moment_μB_per_formula_unit": 0.49, "magnetisation_T": 0.017, "site_moments_μB": {"Ag1": 0.04, "Ag2": 0.07, "I": 0.07}, "spin_polarisation_at_fermi_level_percent": -20, "with_spin_orbit": {"net_spin_moment_μB_per_formula_unit": 0.0}, "without_it_on_the_same_k_points": {"net_spin_moment_μB_per_formula_unit": 0.29}}, "ground_state": {"method": "r²SCAN+rVV10", "program": "dft", "energy_above_hull_meV_per_atom": 78}, "notes_on_the_results": {"notes": ["Its moments are too faint for the states to be ranked, so the kind of order isn't decided.", "The polarisation is averaged over about 0.1 eV, and is negative since it favours the minority spin.", "The ground state's Fermi level lies about 0.3 eV below a gap of about 2.9 eV, with 1 hole between them for every 12 atoms. It isn't a half-metal: the majority spin has a gap of 2.97 eV, but the Fermi level lies 0.18 eV below it.", "Its states at the Fermi level have no value with spin–orbit coupling, since the ground state and the further runs with it and without it don't all have the same net moment, which may or may not be the coupling's doing.", "The moments vanish in a run with spin–orbit coupling, so the magnetic order that is given may exist only without it."]}}